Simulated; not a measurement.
{"formula": "MgMnO3", "space_group": "R-3", "property": "phonon spectrum", "method": {"name": "harmonic phonons by finite displacements in r²SCAN+U", "program": "The DFT code for the forces and phonopy 4.13 for the interpolation, with our own scripts for the force constants and sums", "known_error": "In our tests of r²SCAN on magnetic insulators, mostly with a U, the highest optical frequency at Γ, without any longitudinal shift, was typically 1% from the measured one and at worst 35% (17 crystals), and the entropy, which lacks the spins' part, up to 22% too low (4)."}, "notes": ["The force constants are from frozen waves at 8 distinct wavevectors, on a superlattice that is at least 14 Å across.", "The LO–TO splitting is from Born charges and ε∞ found by perturbation theory with PBEsol+U, on the crystal as relaxed in PBEsol+U, with a U of 3.9 eV on Mn, so the longitudinal modes and the highest frequency are less sure than the rest.", "The optical frequencies at Γ are without the shift of the longitudinal modes.", "The sums over the modes are given whether or not the crystal survives to each temperature, and leave out anharmonicity, thermal expansion and the spins' part.", "An instability between the calculated wavevectors could be missed, as could a weak one to a uniform strain.", "The Debye temperature is that of a Debye spectrum with the same mean frequency, and can lie far from the usual one, which rests on the sound waves.", "The dispersion's lines are in the reciprocal axes of the conventional cell, and run from Γ up to the wave that doubles the primitive cell. A point with * is interpolated, which is least sure for the lowest branches, and can make a real mode imaginary. At ζ = 0 the longitudinal modes have their shift for that direction.", "Wavevectors q are in the reciprocal axes of the conventional cell.", "The remaining notes are on the crystal's structure and ground state.", "In our tests on oxides, the gap in r²SCAN with a U missed measured ones by 0.5 eV on average, and was about as often too wide as too narrow.", "r²SCAN+U can choose the wrong magnetic order, or give one to a crystal that really has none."], "caution": "The crystal's structure or ground state is in some doubt; see the notes after the results.", "structure": {"cell": {"a": 4.943, "c": 13.712}, "sites": [["Mg", "6c", 0, 0, 0.1407], ["Mn", "6c", 0, 0, 0.342], ["O", "18f", 0.0182, 0.3753, 0.9222]], "relaxed_in": "r²SCAN+U (U = 1.7 eV on Mn)", "starting_structure": "a calculated one from the Materials Project"}, "values": {"has_imaginary_modes": false, "highest_frequency_cm-1": 732, "optical_frequencies_at_gamma_cm-1": [261, 299, 299, 308, 308, 310, 326, 353, 353, 402, 402, 417, 428, 432, 432, 504, 504, 513, 513, 545, 589, 589, 610, 635, 646, 646, 689], "highest_longitudinal_frequency_at_gamma_cm-1": 706, "frequencies_at_zone_boundary_cm-1": {"q = (0, 0, 3/2)": [130, 130, 211, 224, 224, 267, 272, 348, 348, 372, 372, 372, 395, 395, 396, 426, 426, 436, 496, 496, 517, 517, 545, 608, 608, 626, 626, 635, 700, 732], "q = (1/2, 0, 1/2)": [148, 174, 186, 214, 251, 260, 287, 290, 302, 327, 361, 361, 395, 399, 413, 422, 437, 446, 496, 499, 522, 549, 584, 585, 596, 616, 662, 667, 689, 707], "q = (0, 1/2, 1)": [156, 179, 217, 227, 241, 267, 280, 285, 296, 326, 343, 343, 373, 392, 426, 427, 436, 456, 503, 511, 525, 534, 582, 598, 607, 636, 659, 664, 667, 685]}, "dispersion_cm-1": {"(ζ, 0, 0)": {"ζ = 0": [0, 0, 0, 261, 299, 299, 308, 310, 316, 326, 353, 353, 402, 413, 417, 428, 432, 432, 504, 513, 513, 545, 576, 589, 610, 635, 646, 646, 689, 701], "ζ = 3/4": [129, 147, 200, 222, 248, 251, 292, 306, 329, 333, 357, 373, 388, 397, 415, 421, 427, 447, 494, 511, 520, 544, 565, 594, 604, 626, 647, 649, 692, 712], "ζ = 3/2": [156, 179, 217, 227, 241, 267, 280, 285, 296, 326, 343, 343, 373, 392, 426, 427, 436, 456, 503, 511, 525, 534, 582, 598, 607, 636, 659, 664, 667, 685]}, "(ζ, ζ, 0)": {"ζ = 0": [0, 0, 0, 261, 299, 299, 308, 310, 316, 326, 353, 353, 402, 413, 417, 428, 432, 432, 504, 513, 513, 545, 576, 589, 610, 635, 646, 646, 689, 701], "ζ = 1/3*": [182, 187, 191, 203, 229, 251, 288, 290, 300, 322, 350, 377, 388, 395, 406, 431, 439, 465, 472, 508, 527, 542, 582, 584, 605, 620, 650, 670, 683, 700], "ζ = 1/2": [156, 179, 217, 227, 241, 267, 280, 285, 296, 326, 343, 343, 373, 392, 426, 427, 436, 456, 503, 511, 525, 534, 582, 598, 607, 636, 659, 664, 667, 685]}, "(0, 0, ζ)": {"ζ = 0": [0, 0, 0, 261, 299, 299, 308, 308, 326, 353, 353, 364, 402, 402, 428, 432, 432, 459, 504, 504, 513, 513, 545, 589, 589, 633, 646, 646, 689, 706], "ζ = 3/4*": [85, 85, 143, 256, 257, 257, 302, 337, 337, 363, 363, 378, 396, 396, 410, 431, 431, 447, 501, 501, 515, 515, 544, 595, 595, 637, 638, 638, 688, 725], "ζ = 3/2": [130, 130, 211, 224, 224, 267, 272, 348, 348, 372, 372, 372, 395, 395, 396, 426, 426, 436, 496, 496, 517, 517, 545, 608, 608, 626, 626, 635, 700, 732]}}, "density_of_states": {"bin_width_cm-1": 40, "percent_of_modes": [0, 0, 1, 3, 4, 6, 6, 9, 8, 8, 11, 4, 8, 6, 7, 6, 7, 6, 0]}, "mean_frequency_cm-1": 428, "mean_frequency_by_element_cm-1": {"Mg": 328, "Mn": 351, "O": 486}, "debye_temperature_of_the_mean_frequency_K": 820, "widest_gap_cm-1": 6, "branch_groups": [{"branches": 18, "range_cm-1": [0, 465], "kinetic_energy_percent": {"O": 42, "Mg": 31, "Mn": 27}}, {"branches": 12, "range_cm-1": [471, 732], "kinetic_energy_percent": {"O": 87}}], "zero_point_energy_meV_per_atom": 79.5, "vibrational_free_energy_meV_per_atom": {"50 K": 79, "100 K": 79, "200 K": 74, "298 K": 64, "600 K": -2, "1000 K": -144}, "vibrational_entropy_J_per_K_mol_atoms": {"50 K": 0.2, "100 K": 1.8, "200 K": 7.4, "298 K": 13.4, "600 K": 27.7, "1000 K": 39.7}, "isochoric_heat_capacity_J_per_K_mol_atoms": {"50 K": 0.8, "100 K": 4.3, "200 K": 12.5, "298 K": 17.5, "600 K": 22.6, "1000 K": 24.1}, "isochoric_specific_heat_at_298_K_J_per_g_K": 0.688, "mean_on_site_force_constant_N_per_m": {"Mg": 171, "Mn": 483, "O": 244}, "rms_displacement_along_one_axis_at_298_K_Å": {"Mg": 0.068, "Mn": 0.052, "O": 0.066}, "rms_displacement_along_one_axis_at_0_K_Å": {"Mg": 0.049, "Mn": 0.034, "O": 0.051}, "rms_displacement_by_axis_at_298_K_Å": {"Mg": {"c": 0.07, "perpendicular to c": 0.068}, "Mn": {"c": 0.054, "perpendicular to c": 0.051}, "O": {"c": 0.068, "perpendicular to c": 0.065}}}, "ground_state": {"method": "r²SCAN+U", "program": "dft", "energy_above_hull_meV_per_atom": 0, "magnetic_order": "ferromagnetic"}, "notes_on_the_results": {"notes": ["The zone's boundary is listed only where a wave doubles the cell. The softest mode there has 60% of its kinetic energy on Mn and 35% on O, and moves the atoms mostly perpendicular to c. Mn moves furthest.", "The forces are those of its calculated ferromagnetic order at 0 K.", "The remaining notes are on the crystal's structure and ground state.", "Learned potentials relaxed some other structures of this formula and put them higher, and DFT didn't calculate them, so one may still be lower."]}, "run_times": {"this_property": ["r²SCAN+U single point (10 atoms, 256 k-points, spin-polarised): 8 s on 4 vCPUs (AMD EPYC).", "r²SCAN+U single point, 107 runs (spin-polarised): from 9 s (10 atoms, 256 k-points) to 2.8 min (40 atoms, 64 k-points) on 16 vCPUs, summing to 81 min.", "PBEsol+U single point, 2 runs (10 atoms, spin-polarised): 8 s (100 k-points) and 8 s (432 k-points) on 4 vCPUs (AMD EPYC).", "PBEsol+U relaxation (10 atoms, 100 k-points, spin-polarised, 5 steps): 8 s on 4 vCPUs (AMD EPYC).", "PBEsol+U single point with band energies (10 atoms, 432 k-points, bands at 142 k-points, spin-polarised): 10 s on 16 vCPUs (AMD EPYC).", "PBEsol+U single point with band energies, 2 runs (10 atoms, 432 k-points, spin-polarised): 14 s (bands at 67 k-points) and 23 s (bands at 19 k-points) on 4 vCPUs (AMD EPYC).", "PBEsol+U DFPT permittivity and Born charges with their ground state (10 atoms, 196 k-points, 256-point k-mesh for the field's response in a reduced basis, 840-point k-mesh for the sum of the electric susceptibility, spin-polarised): 2.6 min on 16 vCPUs (AMD EPYC).", "phonopy, phonon spectrum and thermal properties from given force constants (10 atoms): 6 s on 4 vCPUs (AMD EPYC).", "phonopy, phonon density of states from given force constants (10 atoms): 4 s on 4 vCPUs (AMD EPYC).", "phonopy, phonon dispersion from given force constants (10 atoms): 2 s on 4 vCPUs (AMD EPYC).", "Together these used 22 vCPU-hours."]}}